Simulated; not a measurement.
{"formula": "AgScSe2", "space_group": "P-3m1", "property": "surface energy and band edges", "of": {"face": "(1 0 -1 1)", "termination": "half a plane of Ag, with Se at 1.20 Å beneath it as cut"}, "method": {"name": "r²SCAN on a slab, with HSE06 for the band edges that are marked so", "program": "dft", "known_error": "In our tests on ten faces, ionisation energies were on average 0.4 eV off in HSE06 and 0.8 in r²SCAN, and up to 1.1 and 1.7 too low (MgO), and seven faces' affinities 0.3 and 0.4 eV off on average, and up to 0.9 and 1.2; the surface energy is untested."}, "notes": ["The cut leaves half of one plane on each side, and a face that ends in a whole plane can have very different values.", "The cut breaks 10.4 Ag–Se (2.87 Å), 6.9 Sc–Se (2.72 Å) and 3.5 Ag–Sc (3.31 Å) bonds per nm², for the two new faces together.", "The Ag–Sc pairs were taken for bonds by their distances alone. Here those atoms are at most weakly bonded to each other, so those pairs are better read as contacts.", "The slab is bare and stoichiometric. A learned potential (PET-OMat) chose its cut and starting positions, from which r²SCAN relaxed it, with its middle held. A reconstruction may have been missed.", "The remaining notes are on the crystal's structure and ground state.", "r²SCAN puts Cu's and Ag's filled d levels too high, so such a compound's gap is typically 0.6 to 1.1 eV too narrow, and can close."], "caution": "Some of these results are doubtful; see the notes after them.", "structure": {"cell": {"a": 3.896, "c": 6.627}, "sites": [["Ag", "1a", 0, 0, 0], ["Sc", "1b", 0, 0, 0.5], ["Se", "2d", "1/3", "2/3", 0.2683]], "relaxed_in": "r²SCAN", "starting_structure": "a calculated one from the Materials Project", "slab": {"atoms": 56, "thickness_A": 21.0, "surface_cell": {"a": 7.69, "b": 7.79, "gamma": 104.7}}}, "values": {"surface_energy_J_per_m2": 0.4, "ionisation_energy_eV": 5.48, "electron_affinity_eV": 4.5, "ionisation_energy_hse06_eV": 5.74, "electron_affinity_hse06_eV": 4.22, "gap_at_face_eV": 0.98, "tensile_surface_stress_averaged_over_directions_N_per_m": 0.4, "outer_atoms_move_out_from_slab_middle_A": {"Ag": -1.44}}, "ground_state": {"method": "r²SCAN", "program": "dft", "energy_above_hull_meV_per_atom": 0, "magnetic_order": "none"}, "notes_on_the_results": {"notes": ["Relaxing forms new Ag–Ag bonds of 2.85 Å.", "It moves Ag atoms by up to 1.7 Å, so the values are of a face that has rearranged, and may no longer end as it was cut."]}, "run_times": {"this_property": ["The learned potential PET-OMat, first guess at the structure, which DFT may not use (4 atoms): 10 s on 4 vCPUs (AMD EPYC).", "The learned potential PET-OMat, screening and relaxations of candidate slabs, 3 runs (at most 128 atoms): from 20 s (1 face) to 2.5 min (12 faces) on 16 vCPUs, summing to 4.0 min.", "r²SCAN relaxation in a fixed cell, 6 runs (cell with vacuum): from 12 s (20 atoms, 15 k-points, 4 steps) to 73 s (80 atoms, 5 k-points, 4 steps) on 16 vCPUs (AMD EPYC), summing to 3.5 min.", "r²SCAN single point, 7 runs (cell with vacuum): from 16 s (40 atoms, 4 k-points) to 2.0 min (80 atoms, 12 k-points) on 16 vCPUs (AMD EPYC), summing to 4.3 min.", "r²SCAN single point, 5 runs: from 9 s (8 atoms, 72 k-points) to 33 s (20 atoms, 24 k-points, cell with vacuum) on 4 vCPUs (AMD EPYC), summing to 85 s.", "r²SCAN single point with band energies, 3 runs (cell with vacuum): from 28 s (28 atoms, 24 k-points, bands at 26 k-points) to 3.9 min (80 atoms, 12 k-points, bands at 15 k-points) on 16 vCPUs (AMD EPYC), summing to 5.7 min.", "r²SCAN single point with band energies, 2 runs (4 atoms, bands at 1 k-point): 5 s (108 k-points) and 6 s (196 k-points) on 4 vCPUs (AMD EPYC).", "HSE06 single point with band energies (4 atoms, 196 k-points, bands at 3 k-points): 16 s on 16 vCPUs (AMD EPYC).", "HSE06 single point (56 atoms, 4 k-points, cell with vacuum): 27 min on 32 vCPUs (AMD EPYC).", "HSE06 single point, 2 runs (cell with vacuum): 3.0 min (20 atoms, 8 k-points) and 1.8 h (40 atoms, 4 k-points) on 16 vCPUs (AMD EPYC).", "Together these used 48 vCPU-hours.", "These runs were for 3 cuts of its faces together."]}}